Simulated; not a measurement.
{"formula": "Hf3TiO8", "space_group": "I-42m", "property": "point defect", "of": {"defect": "interstitial Hf"}, "method": {"name": "HSE06 supercell at one k-point, with the atoms held where r²SCAN left them after a search in PBEsol, and corrected for its size", "program": "VASP 6.6.1, with our DFT code for the band gap and the permittivities, and pydefect 0.10.1 for the correction", "known_error": "This sort of defect wasn't checked systematically, but donors' levels deeper than 0.1 eV were 0.3 eV from measured ones on average, and anion vacancies' 0.5 eV."}, "notes": ["Charges from +5 to +2 were calculated, in a supercell of 60 atoms whose images lie 9.5 Å apart. There, at one mean-value k-point, away from Γ, VASP relaxed seven defect structures with PBEsol, and then, with r²SCAN, the best at each charge that the defect held. A relaxation stops, often at its first step in the second functional, once it is predicted to gain under 4 meV more in the first or 8 meV in the second, and that gain is counted. One that runs out of steps may have up to 50 meV left. The size correction (after Kumagai and Oba) uses a static permittivity of 17 to 56 by axis.", "VASP then ran HSE06 on four of the defect's structures and on the perfect cell, with the atoms held. Those are the states that were stable in r²SCAN or might become so, and the hybrid hasn't tested any other charge. The valence-band top is the perfect cell's highest level, moved by r²SCAN's step from its k-point to the true top, and the gap of 5.2 eV is HSE06's by our DFT code. These values leave out spin–orbit coupling, which hardly changes the ground state's gap.", "Each charge's spin was chosen in PBEsol, at a k-point that splits degenerate levels, so a higher one may be the true one. Only its likeliest places were calculated, so a lower one may have been missed. Only the nearest neighbours are listed, so longer bonds may be left out.", "In such a compound of Ti, HSE06's gap may be too wide as well as too narrow, and the levels' depths err with it.", "The remaining notes are on the crystal's structure and ground state.", "In a wide-gap oxide of Ti, V, Nb, Ta, Mo or W, the gap in r²SCAN is typically 0 to 15% below the measured edge of absorption, by our tests."], "caution": "Some of these results are doubtful; see the notes after them.", "values": {"host_band_gap_eV": 5.16, "stable_charges": null, "transition_levels": [{"charges": "+5/+4", "above_valence_band_eV": null, "below_conduction_band_eV": null}, {"charges": "+4/+3", "above_valence_band_eV": 3.64, "below_conduction_band_eV": 1.52}, {"charges": "+3/+2", "above_valence_band_eV": null, "below_conduction_band_eV": null}, {"charges": "+2/+1", "above_valence_band_eV": null, "below_conduction_band_eV": null}, {"charges": "+1/0", "above_valence_band_eV": null, "below_conduction_band_eV": null}]}, "structure": {"cell": {"a": 5.012, "c": 10.408}, "sites": [["Hf", "2a", 0, 0, 0], ["Hf", "4d", 0, 0.5, 0.25], ["Ti", "2b", 0, 0, 0.5], ["O", "8i", 0.208, 0.208, 0.1572], ["O", "8i", 0.2238, 0.2238, 0.4084]], "relaxed_in": "r²SCAN", "starting_structure": "an ordered model of a disordered alloy, made by putting other elements into a structure from the Materials Project or the Crystallography Open Database and relaxing it with the learned potential PET-OMat"}, "ground_state": {"method": "r²SCAN", "program": "our DFT code", "energy_above_hull_meV_per_atom": 35, "magnetic_order": "none"}, "repeats": [{"of": "the study of a defect in HSE06", "report": ["Where the record gives no value, any figure that this repeat has for it isn't a value either.", "Our DFT code repeated one HSE06 run for each charge that counts, on the structure that was picked from VASP's runs, with its own PAW files. Counting from the valence-band top, it has (+5/+4) at 0.18 eV (0.14 eV); (+4/+3) at 3.73 eV (3.64 eV); (+3/+2) not settled (not settled); (+2/+1) not settled (not settled); (+1/0) not settled (not settled). VASP's values are in brackets. The gap, the step from the supercell's k-point to the true valence-band top and the permittivity weren't repeated. Our DFT code's orbitals weren't examined, so VASP's runs decide which states count.", "These further numbers aren't settled. By our DFT code's own states, at +5, +4, +3 and +2, (+3/+2) lies 0.14 eV inside the conduction band.", "The repeat doesn't remove any doubt that the notes give."], "run_times": {"this_calculation": ["Our DFT code, HSE06 single point, 5 runs (1 k-point): from 35 s (60 atoms) to 1.8 min (61 atoms, spin-polarised, charged cell) on 16 vCPUs (AMD EPYC), summing to 4.6 min.", "pydefect, finite-size charge corrections, 4 runs: 2 to 3 s each on 4 vCPUs (AMD EPYC), summing to 9 s.", "Our DFT code, r²SCAN single point with band energies (12 atoms, 147 k-points, bands at 26 k-points): 18 s on 4 vCPUs (AMD EPYC).", "Together these used 76 vCPU-minutes."]}}], "notes_on_the_results": {"notes": ["The study in r²SCAN has these doubts. At a charge of +5, but for the move of the valence-band top to HSE06's, holes are bound hardly more deeply than in the perfect crystal, if at all, and may lie on the host. So that charge isn't counted. Whether a charge more positive than +4 is stable isn't known, since that turns on an energy that this method can't give. Whether a charge more negative than +1 is stable isn't known, since that turns on an energy that this method can't give. The hybrid ran only on its structures, so a level beside a charge of +5 isn't settled here either.", "As the Fermi level rises through the gap, the defect's charge seems to go from +5 to +4, then +3, then +2, then +1, then 0. (+5/+4) isn't settled, and came out 0.14 eV above the valence-band top and 5.02 eV below the conduction-band bottom. (+4/+3) lies 3.64 eV above the valence-band top and 1.52 eV below the conduction-band bottom. (+3/+2) isn't settled: at a charge of +2, a further electron may well be held like the one before it, but this method can't show by how much. (+2/+1) isn't settled: at a charge of +2, a further electron may well be held like the one before it, but this method can't show by how much. (+1/0) isn't settled: at a charge of +1, a further electron may well be held like the one before it, but this method can't show by how much. It isn't known whether the defect can turn negative.", "Counting from the valence-band top, the study from r²SCAN's energies, in the same gap, has (+5/+4) at 0.50 eV; (+4/+3) at 3.83 eV; (+3/+2) at 4.80 eV; (+2/+1) not settled; (+1/0) not settled. Not all of that study's levels are settled.", "At a charge of +4, it has 8 O at 1.97 to 2.30 Å, and one Ti atom has moved 1.6 Å away from it. At a charge of +3, with one unpaired electron and 86% of the atoms' spin on one Ti, it has 8 O at 1.98 to 2.32 Å, and one Ti atom has moved 1.7 Å away from it. At a charge of +5, with one unpaired electron and 51% of the atoms' spin on one O, it has 8 O at 1.99 to 2.25 Å, and one Ti atom has moved 1.6 Å away from it.", "At a charge of +5, HSE06 leaves a force of 2.9 eV/Å, net of any in the perfect cell, on an atom, so that state might gain up to some tenths of an eV by relaxing.", "Where Hf has a partly filled d or f shell, its levels are less sure, since its structures and spins are r²SCAN's, and a hybrid too can misplace such a shell. That near the valence-band top, and at so high a charge, (+5/+4) may not lie in the gap at all, given the error of the correction for the cell's size. At a charge of +5 the correction for the cell's size is 1.9 eV. It takes the charge as a point, and hasn't been tested here at so high a charge, so what rests on that state is less sure than usual.", "These further numbers aren't settled. By HSE06's own states, at +5, +4, +3 and +2, (+3/+2) lies 0.11 eV inside the conduction band."]}, "run_times": {"this_property": ["Our DFT code, HSE06 single point with band energies (12 atoms, 75 k-points, bands at 5 k-points): 58 s on 16 vCPUs (AMD EPYC).", "Our DFT code, r²SCAN single point with band energies (12 atoms, 147 k-points, bands at 4 k-points): 11 s on 4 vCPUs (AMD EPYC).", "Our DFT code, r²SCAN DFPT Γ-point phonons, permittivity and Born charges with their ground state (12 atoms, 75 k-points, 75-point k-mesh for the density and further k-points of its own for the field's response): 20 s on 16 vCPUs (AMD EPYC).", "Our DFT code, r²SCAN DFPT Γ-point phonons with their ground state (12 atoms, 288 k-points): 49 s on 16 vCPUs (AMD EPYC).", "pydefect, finite-size charge corrections, 15 runs: 2 to 3 s each on 4 vCPUs, summing to 34 s.", "Its runs, timed or not, include those on the perfect crystal, and the semilocal search for the defect's structures."]}}